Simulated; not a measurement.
{"formula": "Hf3Pt4Si4", "space_group": "Immm", "property": "optical response and colour of a metal", "method": {"name": "r²SCAN", "program": "dft", "known_error": "In our tests on 21 metals, its reflectance near 633 nm missed the measured one by 4 percentage points in the median, but by 19 to 28 in copper, TiN and AuAl₂, and in an earlier test by 38 in VN."}, "notes": ["The spectrum is that of independent particles, without local fields or spin–orbit coupling. The free electrons' damping isn't calculated, but taken as 0.1 eV. The transitions between bands are smeared by 0.1 eV, and their lifetimes, which would smooth peaks and dips, are left out.", "A reflectance is a flat surface's at normal incidence, and the colour is that of its mirror reflection in daylight. They and ε are means over polarisations. The film is free-standing and has that mean ε, and the sunlight is AM1.5G. The sphere is far smaller than the wavelength, and a value for a range is a mean over photon energy.", "The lowest plasmon is taken as the first energy at which ε₁ rises through zero with an ε₂ under 2, or under 5 if that zero is sharp. The strongest peak of energy loss can lie far higher. Over 8 eV ε₁ often grazes zero, so the plasmon can be many eV wide, and another zero could have counted. Its energy hasn't been tested against measurement."], "values": {"unscreened_plasma_energy_of_free_electrons_eV": 1.75, "least_unscreened_plasma_energy_over_polarisations_eV": 1.48, "polarisation_of_plasmon_and_onset": "along a", "lowest_plasmon_eV": 19.82, "interband_onset_eV": null, "reflectance_percent": {"450 nm": 45, "550 nm": 46, "633 nm": 49, "650 nm": 50}, "permittivity_at_633_nm": {"ε1": 6.8, "ε2": 19}, "interband_ε2": {"0.5 eV": 66, "0.75 eV": 33, "1 eV": 23, "1.25 eV": 20, "1.5 eV": 21, "2 eV": 19, "3 eV": 15, "5 eV": 12}, "colour_CIELAB": {"L*": 74, "a*": 1, "b*": 1, "C*": 2}, "sunlight_absorbed_by_an_opaque_piece_percent": 50, "daylight_through_a_10_nm_film_percent": 25, "width_of_hyperbolic_range_eV": 0.0, "absorption_of_a_small_sphere_in_water_um2_per_um3": {"400 to 700 nm": 12, "700 to 1350 nm": 4.5}, "mean_interband_ε2_from_800_to_2500_nm": 29}, "structure": {"cell": {"a": 4.002, "b": 6.771, "c": 12.988}, "sites": [["Hf", "2a", 0, 0, 0], ["Hf", "4j", 0.5, 0, 0.3804], ["Pt", "8l", 0, 0.2932, 0.3278], ["Si", "4h", 0, 0.1849, 0.5], ["Si", "4i", 0, 0, 0.2134]], "relaxed_in": "r²SCAN", "starting_structure": "a calculated one from the Alexandria database"}, "ground_state": {"method": "r²SCAN", "program": "dft", "energy_above_hull_meV_per_atom": 71, "magnetic_order": "none"}, "notes_on_the_results": {"notes": ["The free electrons' plasma energy is 1.75 eV (2.0 along a, 1.7 along b and 1.5 along c). The plasmon is given for light polarised along a, where the crystal conducts best. That polarisation's ε₁ first rises through zero at 0.30 eV, but with an ε₂ of 72 that is too damped to count as a plasmon. The lowest zero that is sharp, or has little loss, is the plasmon at 19.82 eV.", "For light polarised along a, the ε₂ of the transitions between bands is already over 1 at 0.3 eV, the lowest energy that is looked at, so no onset is given. A clear window, in which it stays under 1 just above the plasmon, is looked for only where the plasmon lies under 5 eV.", "At 633 nm, depending on the polarisation, it reflects 50% along a, 47% along b and 49% along c, a contrast of 3 points.", "The absorption of a small sphere of it in water has no strong, clear peak between 0.5 and 5 eV, but rises to 37 μm² per μm³ by 5 eV. The sphere's plasmon needs ε₁ near −3.5 and a small ε₂.", "From 4.79 eV to 5.90 eV, ε₁ is negative for one polarisation and positive for another, and that is the widest of several such stretches. But to count as hyperbolic it has to be larger in size than ε₂ in both, and no such range is 0.05 eV wide. Within that stretch it comes nearest at 5.28 eV, where ε is 1.4 + 10i along a, 3.0 + 11i along b and −1.9 + 11i along c."]}, "run_times": {"this_property": ["r²SCAN single point with independent-particle optics (11 atoms, 432 k-points, 173 bands, k·p interpolation between the k-points): 2.3 min on 4 vCPUs (AMD EPYC)."]}}